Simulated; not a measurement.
{"subject": "GaN with Ge on 2.78% of the N sites (1.2×10²¹ cm⁻³)", "series": ["Dopants on 2.78% of the N sites of GaN (1.2×10²¹ cm⁻³)", "Ge on N in GaN"], "host": {"name": "GaN", "space_group": "P6_3mc", "conventional_vectors_ang": {"a": [1.592, 2.757, 0.0], "b": [1.592, -2.757, 0.0], "c": [0.0, 0.0, -5.184]}, "about": "Its lattice was relaxed beforehand in our DFT code, with r²SCAN.", "conduction_edge_at": "Γ", "valence_edge_at": "Γ"}, "cell": {"about": "One neutral dopant in a periodic cell with the undoped lattice, so the dopants form an ordered array, all of them substitutional, with no pairs, clusters or compensating defects. It doesn't show whether so much can be dissolved, or how much of it would be active in a real sample. In particular, one neutral dopant can't form a negative DX centre by taking another's electron.", "formula": "Ga36N35Ge", "nearest_dopants_apart_ang": 9.6, "vectors_ang": [[4.776, -8.272, 0.0], [-4.776, -8.272, 0.0], [0.0, 0.0, -10.369]]}, "structure": {"method": "r²SCAN in VASP 6.6.1 (our patched build), on a k-mesh of 3×3×3, through Γ, with our own optimiser. PBEsol first relaxed 6 starts with no symmetry in a cell of 72 atoms: the dopant on its site, with its neighbours moved out or in, with a bond broken in either of two ways, and shaken. r²SCAN then relaxed the lowest few there, each with the symmetry that it nearly had, and the best once more with no symmetry and a bond stretched. A form with less symmetry is taken only if it's lower by about 0.03 eV. In r²SCAN, a dopant whose valence differs from the replaced atom's began with a moment, and unless one is given lost it, or was lower without it. A hybrid's own relaxation, which wasn't run, might trap a carrier that this leaves free.", "site": "N site, beside 4 Ga", "point_group": "3m", "keeps_the_site's_symmetry": true, "dopant's_move_ang": 0.08, "bonds_ang": ["Ga 2.224", "Ga 2.242", "Ga 2.242", "Ga 2.242"], "the_replaced_atom's_bonds_ang": ["Ga 1.946", "Ga 1.946", "Ga 1.946", "Ga 1.954"], "atoms_near_the_dopant_ang": ["Ge 0.000 0.000 0.000", "Ga 0.000 0.000 -2.224", "Ga 0.000 2.076 0.848", "Ga -1.798 -1.038 0.848", "Ga 1.798 -1.038 0.848", "N -1.618 -2.800 0.069", "N 1.616 2.801 0.069", "N 1.618 -2.800 0.069", "N 3.234 -0.001 0.069", "N -1.616 2.801 0.069", "N -3.234 -0.001 0.069", "Ga 0.000 0.000 3.254", "N 0.000 1.902 -2.642", "N -1.647 -0.951 -2.642", "N 1.647 -0.951 -2.642", "N 0.000 1.900 2.768", "N -1.645 -0.950 2.768", "N 1.645 -0.950 2.768", "Ga -1.595 -2.739 -1.890", "Ga 1.575 2.751 -1.890", "Ga 1.595 -2.739 -1.890", "Ga 3.170 -0.012 -1.890", "Ga -1.575 2.751 -1.890", "Ga -3.170 -0.012 -1.890", "Ga 0.000 -3.673 0.711", "Ga 3.181 1.837 0.711", "Ga -3.181 1.837 0.711"]}, "lattice_strain": {"method": "r²SCAN in VASP 6.6.1 (our patched build): the doped cell's stress, less the undoped cell's and corrected for the plane waves' cutoff and the forces left on its atoms, over the host's stiffness. This is the strain that would free the cell, to first order, averaged over the dopant's orientations. It includes the free carriers' own effect. The bands below are at the undoped lattice, and the gap's further change is the undoped host's under this strain, in r²SCAN.", "known_error": "Against measured lattices, for 17 dopants in Si, Ge, diamond, GaAs, GaSb and two oxides, the median error in the strain over the dopants' density was 0.25 Å³, or 9%, with every sign right, which passed our check. In those oxides, Nb's in SrTiO₃ was 1% too large, and Sn's in In₂O₃ 37% too small. It has no layered host.", "mean_linear_strain_percent": 0.727, "by_axis_percent": {"across c": 0.608, "along c": 0.965}, "linear_strain_over_the_dopants'_density_ang3": 5.96, "gap's_further_change_eV": -0.164}, "bands": {"method": "Each method is a self-consistent run in VASP 6.6.1 (our patched build) on the structure above, with a Gaussian smearing of 0.08 eV and no spin–orbit coupling. Our own script unfolds its orbitals by projecting them on the host's Bloch states. A doped cell's band edge is where most of the weight of the host's edge state has gone, so the dopant's own states may lie in the gap beyond it. Where the dopant splits degenerate states, an edge or valley is the mean of those that fold onto one k-point of the cell. Changes are from the same cell with no dopant, and an edge's own shift is against the mean potential at the cores of the host's atoms beyond the dopant's neighbours. A share on an atom is that of the weight within all the atoms' spheres. Carriers count as free where over half of their orbital (or 35%, if that gives a whole number of them) lies on the host's few states nearest the edge, or nearly all on its nearest dozen, and the edge itself holds some. Two filled orbitals that share one such state evenly count as one. The plane waves reach 430 eV, with the PAW files Ga_d_GW, Ge_d_GW and N_GW. Levels are from the doped cell's valence edge, and their ranges are over the k-points that were run. The dopant's own are the states with over a quarter of their weight on it, within the energies that were looked at. For these levels, an edge that isn't well defined is taken as the undoped cell's, aligned by the potential at the cores, or, in a cell with no free carriers or partly filled band, as its lowest empty level, if that is higher.", "known_error": "Which of a dopant's carriers are bound, and its own levels, weren't checked against measurements, and one dopant in a cell can't be a mixture of charge states. Mo on 6.25% of In₂O₃'s In sites has no free electrons here in HSE06, though measured Mo-doped films have 2 to 5×10²⁰ cm⁻³. In our tests on F in ZnO and Al in Si, a cutoff of 620 eV with finer grids moved the meta-GGAs' change of gap, Fermi level and mass by at most 1%. For Al in 54 atoms of Si, a finer k-mesh moved HSE06's by 3%, 1% and under 1%. The array's shape matters. For 147 dopants in two shapes of cell, scaled to one concentration, r²SCAN's change of gap differed by a median of 0.012 eV (28% of it), and for one in ten by over 0.04 eV, or more than its own size. ", "HSE06, a screened hybrid": {"k_mesh": "2×2×2, shifted off Γ", "spin": "It was started with a moment, and the array's moments are all parallel. An edge's level is the two spins' mean.", "outcome": "It gives no free carriers to the host's bands. The Fermi level lies in a partly filled band of the dopant's own making.", "moment_bohr_magnetons": {"cell": 1.0, "in_the_dopant's_sphere": 0.27, "in_its_neighbours'": 0.16}, "undoped_gap_eV": 3.199, "gap_change_eV": 0.218, "conduction_edge": {"shift_eV": 0.093, "weight_kept_percent": 93, "on_the_dopant_percent": 1.0, "minority_spin_over_majority_eV": 0.013}, "valence_edge": {"shift_eV": -0.125, "weight_kept_percent": 77, "on_the_dopant_percent": 0.9, "split_in_the_majority_spin_between": [{"shift_eV": -0.135, "weight_percent": 76}, {"shift_eV": 1.184, "weight_percent": 17}], "minority_spin_over_majority_eV": 0.019}, "valence_band_at_the_level_that_one_hole_for_each_dopant_would_reach": {"slope_over_the_undoped_band's": 0.96, "at_each_pair_of_k_points": [0.96, 0.95], "with_only_the_seven_nearest_put_down_to_the_array": 0.95, "with_the_array's_own_slowing": 0.66, "weight_kept_percent": 70, "on_the_dopant_percent": 0.3, "on_the_replaced_atom_when_undoped_percent": 2.1}, "impurity_bands_in_the_gap": [{"spin": "majority", "range_at_its_few_k_points_eV": [0.52, 0.91], "on_the_dopant_percent": 32, "on_its_neighbours_percent": 27, "can_hold_electrons": 1}, {"spin": "minority", "range_at_its_few_k_points_eV": [0.98, 1.08], "on_the_dopant_percent": 30, "on_its_neighbours_percent": 25, "can_hold_electrons": 1}, {"spin": "majority", "range_at_its_few_k_points_eV": [0.94, 1.31], "on_the_dopant_percent": 30, "on_its_neighbours_percent": 24, "can_hold_electrons": 2}, {"spin": "minority", "range_at_its_few_k_points_eV": [1.25, 2.14], "on_the_dopant_percent": 33, "on_its_neighbours_percent": 29, "can_hold_electrons": 1}, {"spin": "minority", "range_at_its_few_k_points_eV": [1.93, 2.14], "on_the_dopant_percent": 31, "on_its_neighbours_percent": 26, "can_hold_electrons": 1}], "dopant's_own_levels": [{"shell": "p", "spin": "majority", "range_at_its_few_k_points_eV": [0.84, 1.31], "on_the_dopant_percent": 30}, {"shell": "p", "spin": "minority", "range_at_its_few_k_points_eV": [0.98, 1.25], "on_the_dopant_percent": 32}, {"shell": "p", "spin": "minority", "range_at_its_few_k_points_eV": [1.93, 2.14], "on_the_dopant_percent": 31}], "energies_looked_at_eV": [-1.2, 6.9], "notes": ["Its k-mesh is too coarse to give a wide band's mean level or filling, and may part one such band into several entries."]}, "r²SCAN, a meta-GGA": {"k_mesh": "4×4×4, shifted off Γ", "spin": "It was started with a moment, and the array's moments are all parallel. An edge's level is the two spins' mean.", "outcome": "It gives no free carriers to the host's bands. The Fermi level lies in a partly filled band of the dopant's own making.", "moment_bohr_magnetons": {"cell": 0.99, "in_the_dopant's_sphere": 0.26, "in_its_neighbours'": 0.15}, "undoped_gap_eV": 2.327, "conduction_edge": {"shift_eV": 0.1, "weight_kept_percent": 93, "on_the_dopant_percent": 1.0, "minority_spin_over_majority_eV": 0.016}, "valence_edge": {"note": "It isn't well defined, since the dopant spreads its weight over levels that lie well apart.", "split_in_the_majority_spin_between": [{"shift_eV": -0.132, "weight_percent": 75}, {"shift_eV": 1.064, "weight_percent": 18}]}, "valence_band_at_the_level_that_one_hole_for_each_dopant_would_reach": {"slope_over_the_undoped_band's": 0.96, "at_each_pair_of_k_points": [0.96, 0.95], "with_only_the_seven_nearest_put_down_to_the_array": 0.94, "with_the_array's_own_slowing": 0.64, "weight_kept_percent": 69, "on_the_dopant_percent": 0.4, "on_the_replaced_atom_when_undoped_percent": 2.1}, "impurity_bands_in_the_gap": [{"spin": "majority", "mean_eV": 0.48, "range_eV": [0.25, 0.67], "filled_percent": 100, "on_the_dopant_percent": 30, "on_its_neighbours_percent": 26, "can_hold_electrons": 1}, {"spin": "majority", "mean_eV": 0.81, "range_eV": [0.69, 1.06], "filled_percent": 100, "on_the_dopant_percent": 28, "on_its_neighbours_percent": 23, "can_hold_electrons": 2}, {"spin": "minority", "mean_eV": 0.86, "range_eV": [0.67, 1.51], "filled_percent": 94, "on_the_dopant_percent": 30, "on_its_neighbours_percent": 26, "can_hold_electrons": 2}, {"spin": "minority", "mean_eV": 1.33, "range_eV": [1.2, 1.51], "filled_percent": 13, "on_the_dopant_percent": 30, "on_its_neighbours_percent": 25, "can_hold_electrons": 1}], "dopant's_own_levels": [{"shell": "p", "lies": "in the gap", "spin": "majority", "mean_eV": 0.69, "range_eV": [0.25, 1.06], "filled_percent": 100, "on_the_dopant_percent": 29}, {"shell": "p", "lies": "in the gap", "spin": "minority", "mean_eV": 1.02, "range_eV": [0.67, 1.51], "filled_percent": 67, "on_the_dopant_percent": 30}], "energies_looked_at_eV": [-1.3, 5.9]}, "TASK, a meta-GGA made for band gaps": {"k_mesh": "4×4×4, shifted off Γ", "spin": "It was started with a moment, and the array's moments are all parallel. An edge's level is the two spins' mean.", "outcome": "It gives no free carriers to the host's bands. The Fermi level lies in a partly filled band of the dopant's own making.", "moment_bohr_magnetons": {"cell": 1.0, "in_the_dopant's_sphere": 0.27, "in_its_neighbours'": 0.15}, "undoped_gap_eV": 2.987, "conduction_edge": {"shift_eV": 0.09, "weight_kept_percent": 93, "on_the_dopant_percent": 0.9, "minority_spin_over_majority_eV": 0.015}, "valence_edge": {"note": "It isn't well defined, since the dopant spreads its weight over levels that lie well apart.", "split_in_the_majority_spin_between": [{"shift_eV": -0.137, "weight_percent": 75}, {"shift_eV": 1.13, "weight_percent": 18}]}, "valence_band_at_the_level_that_one_hole_for_each_dopant_would_reach": {"slope_over_the_undoped_band's": 0.96, "at_each_pair_of_k_points": [0.96, 0.95], "with_only_the_seven_nearest_put_down_to_the_array": 0.94, "with_the_array's_own_slowing": 0.65, "weight_kept_percent": 69, "on_the_dopant_percent": 0.4, "on_the_replaced_atom_when_undoped_percent": 2.1}, "impurity_bands_in_the_gap": [{"spin": "majority", "mean_eV": 0.75, "range_eV": [0.31, 1.13], "filled_percent": 100, "on_the_dopant_percent": 30, "on_its_neighbours_percent": 23, "can_hold_electrons": 3}, {"spin": "minority", "mean_eV": 0.83, "range_eV": [0.77, 0.86], "filled_percent": 100, "on_the_dopant_percent": 30, "on_its_neighbours_percent": 25, "can_hold_electrons": 1}, {"spin": "minority", "mean_eV": 1.09, "range_eV": [0.87, 1.62], "filled_percent": 87, "on_the_dopant_percent": 31, "on_its_neighbours_percent": 26, "can_hold_electrons": 1}, {"spin": "minority", "mean_eV": 1.43, "range_eV": [1.3, 1.62], "filled_percent": 13, "on_the_dopant_percent": 31, "on_its_neighbours_percent": 25, "can_hold_electrons": 1}], "dopant's_own_levels": [{"shell": "p", "lies": "in the gap", "spin": "majority", "mean_eV": 0.75, "range_eV": [0.31, 1.13], "filled_percent": 100, "on_the_dopant_percent": 30}, {"shell": "p", "lies": "in the gap", "spin": "minority", "mean_eV": 1.12, "range_eV": [0.77, 1.62], "filled_percent": 67, "on_the_dopant_percent": 31}], "energies_looked_at_eV": [-1.3, 6.6]}, "LAK, a meta-GGA made for gaps and bonding": {"k_mesh": "4×4×4, shifted off Γ", "spin": "It was started with a moment, and the array's moments are all parallel. An edge's level is the two spins' mean.", "outcome": "It gives no free carriers to the host's bands. The Fermi level lies in a partly filled band of the dopant's own making.", "moment_bohr_magnetons": {"cell": 1.0, "in_the_dopant's_sphere": 0.29, "in_its_neighbours'": 0.15}, "undoped_gap_eV": 2.704, "conduction_edge": {"shift_eV": 0.098, "weight_kept_percent": 93, "on_the_dopant_percent": 1.0, "minority_spin_over_majority_eV": 0.017}, "valence_edge": {"note": "It isn't well defined, since the dopant spreads its weight over levels that lie well apart.", "split_in_the_majority_spin_between": [{"shift_eV": -0.132, "weight_percent": 75}, {"shift_eV": 1.066, "weight_percent": 18}]}, "valence_band_at_the_level_that_one_hole_for_each_dopant_would_reach": {"slope_over_the_undoped_band's": 0.96, "at_each_pair_of_k_points": [0.96, 0.95], "with_only_the_seven_nearest_put_down_to_the_array": 0.94, "with_the_array's_own_slowing": 0.64, "weight_kept_percent": 69, "on_the_dopant_percent": 0.4, "on_the_replaced_atom_when_undoped_percent": 2.1}, "impurity_bands_in_the_gap": [{"spin": "majority", "mean_eV": 0.5, "range_eV": [0.28, 0.69], "filled_percent": 100, "on_the_dopant_percent": 30, "on_its_neighbours_percent": 26, "can_hold_electrons": 1}, {"spin": "minority", "mean_eV": 0.8, "range_eV": [0.72, 0.82], "filled_percent": 100, "on_the_dopant_percent": 30, "on_its_neighbours_percent": 25, "can_hold_electrons": 1}, {"spin": "majority", "mean_eV": 0.82, "range_eV": [0.71, 1.07], "filled_percent": 100, "on_the_dopant_percent": 29, "on_its_neighbours_percent": 23, "can_hold_electrons": 2}, {"spin": "minority", "mean_eV": 1.09, "range_eV": [0.84, 1.61], "filled_percent": 87, "on_the_dopant_percent": 31, "on_its_neighbours_percent": 28, "can_hold_electrons": 1}, {"spin": "minority", "mean_eV": 1.43, "range_eV": [1.31, 1.61], "filled_percent": 13, "on_the_dopant_percent": 31, "on_its_neighbours_percent": 26, "can_hold_electrons": 1}], "dopant's_own_levels": [{"shell": "p", "lies": "in the gap", "spin": "majority", "mean_eV": 0.71, "range_eV": [0.28, 1.07], "filled_percent": 100, "on_the_dopant_percent": 30}, {"shell": "p", "lies": "in the gap", "spin": "minority", "mean_eV": 1.11, "range_eV": [0.72, 1.61], "filled_percent": 67, "on_the_dopant_percent": 31}], "energies_looked_at_eV": [-1.3, 6.3]}, "agreement": "The methods agree on the number of free carriers."}, "run_times": ["PBEsol relaxation of a doped cell in VASP, 6 runs (72 atoms): 142 to 373 s each on 8 vCPUs (AMD EPYC, Intel Xeon).", "r²SCAN relaxation of a doped cell in VASP, 4 runs (72 atoms): 1,784 to 4,025 s each on 32 vCPUs (AMD EPYC).", "r²SCAN stress of the doped cell in VASP (72 atoms): 1,897 s on 32 vCPUs (Intel Xeon).", "r²SCAN stress of the undoped cell in VASP (72 atoms): 1,256 s on 16 vCPUs (AMD EPYC).", "r²SCAN bands of the doped cell in VASP (72 atoms): 1,937 s on 32 vCPUs (AMD EPYC).", "r²SCAN bands of the undoped cell in VASP (72 atoms): 516 s on 32 vCPUs (AMD EPYC).", "TASK bands of the doped cell in VASP (72 atoms): 2,513 s on 32 vCPUs (AMD EPYC).", "TASK bands of the undoped cell in VASP (72 atoms): 587 s on 32 vCPUs (AMD EPYC).", "LAK bands of the doped cell in VASP (72 atoms): 1,118 s on 32 vCPUs (AMD EPYC).", "LAK bands of the undoped cell in VASP (72 atoms): 595 s on 32 vCPUs (AMD EPYC).", "HSE06 bands of the doped cell in VASP (72 atoms): 8,899 s on 32 vCPUs (Intel Xeon).", "HSE06 bands of the undoped cell in VASP (72 atoms): 4,705 s on 32 vCPUs (AMD EPYC)."]}